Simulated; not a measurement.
{"material": "amorphous Si₇₀N₁₉H₁₁ at 2.304 g/cm³", "nominal_atomic_percent": {"H": 11.0, "N": 19.0, "Si": 70.0}, "how_its_cells_were_made": "Learned potentials (NEPs) cooled 6 melts of about 107 atoms (starting temperature 3000 to 3600 K) at 6.6 to 29 K/ps, at the stated density. Of several coolings of each, the amorphous one of lowest energy was annealed by the learned potential PET-MAD. The amorphous ones were 6 from NEP89. VASP, in r²SCAN+rVV10 without spin, then relaxed each glass's atoms at 0 K. Springs hindered gas molecules from forming while it was hot. The density is an input. So fast a quench leaves far more dangling bonds than a real film has, and the composition may really crystallise or unmix.", "cell": "Number 4 of 6. One cell's values scatter about the glass's.", "atoms_in_the_cell": {"H": 12, "N": 20, "Si": 75}, "structure": {"method": "A learned potential's quench, last relaxed in r²SCAN+rVV10 by our DFT code.", "cubic_cell_side_angstrom": 12.002, "positions_angstrom": {"H": [[2.41, 4.89, 2.77], [2.43, 4.07, 0.98], [4.54, 1.56, 3.17], [3.21, 10.44, 0.86], [0.8, 6.43, 0.38], [4.38, 3.86, 1.77], [7.25, 10.86, 4.91], [10.35, 10.31, 4.9], [3.27, 11.18, 2.79], [8.9, 8.47, 1.31], [5.88, 5.59, 2.27], [4.69, 11.3, 4.33]], "N": [[7.12, 6.29, 4.42], [7.09, 7.06, 11.61], [7.7, 10.74, 2.04], [6.73, 2.64, 1.38], [1.95, 7.26, 10.16], [6.75, 1.99, 10.63], [6.0, 3.6, 3.93], [10.02, 11.98, 3.02], [8.49, 4.33, 3.08], [3.84, 4.52, 6.9], [8.76, 0.89, 0.54], [1.0, 6.23, 7.68], [8.8, 4.52, 6.02], [4.34, 5.84, 4.41], [1.74, 5.7, 5.07], [3.05, 3.21, 4.64], [10.53, 5.66, 8.92], [8.19, 1.57, 3.29], [9.9, 6.48, 4.38], [1.82, 2.6, 7.11]], "Si": [[5.6, 3.49, 10.69], [8.54, 0.26, 2.16], [7.16, 7.96, 3.88], [7.83, 4.27, 7.5], [10.45, 10.35, 3.41], [1.45, 3.78, 10.21], [3.54, 2.68, 9.92], [0.53, 9.57, 2.69], [1.64, 7.04, 6.23], [0.81, 2.2, 8.5], [2.72, 8.63, 9.33], [6.16, 10.36, 8.91], [4.21, 5.81, 8.05], [8.57, 5.37, 4.51], [4.33, 11.06, 0.1], [0.29, 11.84, 11.64], [0.01, 9.5, 0.26], [10.52, 2.31, 8.05], [3.67, 1.27, 11.92], [1.83, 11.55, 2.93], [5.08, 9.74, 6.88], [0.59, 7.41, 11.26], [5.83, 5.33, 3.73], [1.59, 1.1, 1.08], [2.02, 5.87, 9.11], [1.31, 5.73, 3.32], [9.49, 0.44, 9.27], [9.55, 4.93, 1.76], [8.88, 4.24, 11.51], [6.57, 6.09, 8.51], [5.8, 8.17, 0.07], [11.51, 2.9, 4.35], [10.56, 6.85, 2.78], [7.01, 9.53, 5.56], [3.63, 7.91, 7.23], [1.15, 3.39, 0.64], [0.34, 10.61, 6.55], [10.49, 3.97, 6.22], [9.92, 0.07, 11.5], [9.2, 0.99, 6.43], [8.89, 8.97, 6.84], [7.55, 8.38, 8.67], [6.17, 10.22, 1.35], [11.71, 4.18, 2.36], [10.57, 7.01, 10.06], [10.44, 7.44, 5.81], [9.72, 1.3, 4.14], [7.78, 2.24, 0.03], [0.33, 8.68, 5.19], [7.15, 0.83, 9.32], [3.77, 7.43, 3.86], [4.1, 11.47, 5.7], [3.51, 2.88, 7.52], [8.47, 7.89, 10.77], [7.12, 1.93, 7.26], [1.4, 0.22, 9.62], [4.03, 7.08, 1.3], [8.61, 9.25, 2.55], [10.88, 9.3, 9.3], [9.83, 9.73, 11.4], [4.63, 9.47, 10.45], [1.82, 11.99, 5.23], [5.3, 8.63, 2.74], [5.08, 2.93, 0.86], [7.35, 3.02, 2.95], [2.02, 7.73, 2.35], [3.24, 4.82, 5.28], [4.66, 2.5, 4.33], [1.03, 10.15, 8.73], [11.34, 5.84, 7.39], [10.09, 10.93, 7.47], [6.99, 5.49, 10.75], [9.58, 4.2, 9.2], [5.03, 1.5, 6.36], [1.68, 2.31, 5.37]]}}, "density": {"method": "It's an input.", "g_per_cm3": 2.3}, "pressure": {"method": "The static pressure at that density, in r²SCAN+rVV10 by our DFT code.", "known_error": "It was within 1.5 GPa of VASP's in 19 films. It depends on the quench, and isn't a prediction of a deposited film's stress.", "gpa": -1.5}, "thermal_conductivity": {"method": "Calculated by the harmonic theory of Allen and Feldman, in r²SCAN+rVV10 without spin, by our plane-wave PAW DFT code. That relaxed the cell's atoms again at its volume, to 0.003 eV/Å, and found its force constants by perturbation theory, at 500 eV and the k-point (¼, ¼, ¼). They were interpolated to 4×4×4 wavevectors. The long-ranged forces of the Born charges are left out in this cell, where the filled and empty levels at that k-point, which may be a defect's, lie within 0.5 eV, and the levels there are smeared by 0.05 eV. A mode's diffusivity sums its couplings to the others by the heat flux, and we gave that sum's delta function a Gaussian's standard deviation of 1.2 meV, which is four spacings of the lower half of the modes. The modes have Bose–Einstein statistics, and the structure is frozen at every temperature. Anharmonicity, the long free paths of sound waves, any electrons' heat and a film's interfaces are left out.", "known_error": "It failed its check, and can read far too low. For 17 films of silicon nitride, silicon and carbon at room temperature, it gave a median 0.7 of the measured value, and 0.4 to 1.0 for eight in ten. It told them apart no better than one constant does. Hydrogenated silicon came out at a third of the measured value, and a bulk diamond-like carbon at under a tenth. Three carbon films read 0.8 to 1.5 at room temperature, and 0.4 to 0.9 at 100 K.", "cautions": ["Some of these results are doubtful; see the notes after them."], "at_300_k_w_per_m_k": 0.704, "along_x_y_and_z_at_300_k_w_per_m_k": [0.725, 0.709, 0.678], "by_temperature_w_per_m_k": {"100 K": 0.396, "150 K": 0.536, "200 K": 0.62, "250 K": 0.671, "300 K": 0.704, "400 K": 0.742, "500 K": 0.762, "600 K": 0.773}, "notes_on_the_results": {"cautions": ["In this cell, halving or doubling the Gaussian changes the value at 100 K by 14%."]}}, "run_times": ["r²SCAN+rVV10 relaxation, perturbation theory and Allen–Feldman sums in our DFT code (107 atoms): 691 s on 16 vCPUs (AMD EPYC)."]}